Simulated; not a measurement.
{"formula": "FeSb(P2O7)2", "space_group": "Pna2_1", "property": "orbital make-up of the electronic states", "method": {"name": "r²SCAN+U (U = 2.5 eV on Fe), with Löwdin's projections of the states", "program": "our DFT code", "known_error": "In our tests on eleven compounds of Cr to Ni, VASP's U, which acts on other orbitals than our DFT code's, gave the d states 1 to 9 points more of the valence edge, in one made the lowest empty state another band's, and moved the d states' centre up by up to 0.4 eV and the anion's p down by up to 0.6 in the five where those were compared, while another choice of orbitals often changes a share by 10 to 60% of itself."}, "notes": ["Our DFT code projects the states on free atoms' orbitals, made orthogonal by Löwdin's method, and our own script averages over energy, so counts and shares are approximate.", "A shell's centre is the mean energy of the middle 80% of its filled states, over all its element's atoms, and its marks are the means around their 10% and 90% points. Its count includes its share of the bonds, so a formally empty shell has one too.", "What a shell has below the lowest energy that is counted, as in the 2s bands of N, O and F, is left out, so its count can be short.", "Energies are from the valence-band top, and states are counted down to −12 eV, or −17 for Sb 5s. A shell may have gaps between its marks, so its centre is a mean and needn't be a level. Weight in a distant band can pull a mark far out, and the centre too.", "The U lowers the filled states of the shell that it acts on and raises the empty ones, so these figures depend on its size.", "The shares of the highest filled and the lowest empty state are means over any states that are degenerate with them. Those within 0.3 eV can differ, since a flatter band nearby can outweigh that state.", "The rest of the states lies in shells that aren't named, such as most elements' outer s, or in no orbital, as between the atoms. Most metals' empty p shells aren't projected on, so their neighbours' counts and shares take in part of that weight.", "These states are calculated without spin–orbit coupling, which would split Sb 5p.", "The remaining notes are on the crystal's structure and ground state.", "In our tests on oxides, the gap in r²SCAN with a U missed measured ones by 0.5 eV on average, and was about as often too wide as too narrow.", "r²SCAN+U can choose the wrong magnetic order, or give one to a crystal that really has none."], "structure": {"cell": {"a": 7.88, "b": 15.943, "c": 7.901}, "sites": [["Fe", "4a", 0.0109, 0.1263, -0.0012], ["Sb", "4a", 0.0211, 0.3771, 0.4961], ["P", "4a", 0.0929, 0.8148, 0.1103], ["P", "4a", 0.1003, 0.5682, 0.3751], ["P", "4a", 0.1069, 0.3253, 0.1081], ["P", "4a", 0.1223, 0.0728, 0.3975], ["O", "4a", 0.0125, 0.3163, 0.2815], ["O", "4a", 0.0245, 0.4265, 0.7239], ["O", "4a", 0.01, 0.4056, 0.0318], ["O", "4a", 0.024, 0.9983, 0.4555], ["O", "4a", 0.0612, 0.1545, 0.5008], ["O", "4a", 0.068, 0.249, 0.0048], ["O", "4a", 0.069, 0.7195, 0.1199], ["O", "4a", 0.103, 0.8549, 0.2793], ["O", "4a", 0.1201, 0.0965, 0.2139], ["O", "4a", 0.1389, 0.4746, 0.4049], ["O", "4a", 0.1917, 0.5644, 0.9593], ["O", "4a", 0.2107, 0.8511, 0.6235], ["O", "4a", 0.2388, 0.1163, 0.8621], ["O", "4a", 0.2481, 0.3302, 0.5058]], "relaxed_in": "r²SCAN+U (U = 2.5 eV on Fe)", "starting_structure": "a calculated one from the Materials Project"}, "values": {"filled_shells": {"Fe 3d": {"electrons_per_atom": 5.5, "centre_eV": -5.66, "lower_mark_eV": -7.5, "upper_mark_eV": -1.9}, "Sb 5s": {"electrons_per_atom": 0.7, "centre_eV": -10.47, "lower_mark_eV": -11.5, "upper_mark_eV": -4.9}, "Sb 5p": {"electrons_per_atom": 1.1, "centre_eV": -7.08, "lower_mark_eV": -9.2, "upper_mark_eV": -3.0}, "P 3p": {"electrons_per_atom": 1.1, "centre_eV": -5.55, "lower_mark_eV": -9.5, "upper_mark_eV": -2.0}, "O 2p": {"electrons_per_atom": 5.1, "centre_eV": -3.02, "lower_mark_eV": -7.6, "upper_mark_eV": -0.6}}, "shares_within_0.3_eV_of_the_valence_band_top_percent": {"O 2p": 96, "Fe 3d": 1, "P 3p": 1, "the rest": 2}, "shares_within_0.3_eV_of_the_conduction_band_bottom_percent": {"Fe 3d": 90, "O 2p": 7, "P 3p": 1, "the rest": 1}, "shares_of_the_highest_filled_state_percent": {"O 2p": 96, "Fe 3d": 2, "P 3p": 1, "the rest": 2}, "shares_of_the_lowest_empty_state_percent": {"Fe 3d": 90, "O 2p": 7, "P 3p": 1, "Sb 5s": 1, "the rest": 2}}, "ground_state": {"method": "r²SCAN+U", "program": "our DFT code", "energy_above_hull_meV_per_atom": 6, "magnetic_order": "antiferromagnetic"}, "run_times": {"this_property": ["Our DFT code, r²SCAN+U single point with density of states (80 atoms, 48 k-points, 196-point k-mesh for the density of states, spin-polarised): 51 min on 16 vCPUs (Intel Xeon)."]}}